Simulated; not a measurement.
{"formula": "EuB6", "space_group": "Pm-3m", "property": "relaxed structure and ground state", "method": {"name": "optB88-vdW", "program": "VASP 6.6.1", "in_general": "The crystal is relaxed with density functional theory in VASP, a plane-wave PAW code, using optB88-vdW, a nonlocal van der Waals functional, with spin. DFT starts from a learned potential's guess (PET-MAD or PET-OMat) where that lies near the starting structure, and from the starting structure too where the guess goes far. A few collinear magnetic orders are tried wherever a moment survives, and the relaxation keeps the starting symmetry unless such an order lowers it. All this is at 0 K, for perfectly ordered crystals, without zero-point energy, spin–orbit coupling or a Hubbard U. VASP gives the energies, forces and stresses, and our own optimiser moves the atoms and the cell, with the stress corrected for the finite cutoff."}, "notes": ["Eu's 4f electrons are in the valence. Functionals often place such levels poorly, and we haven't tested optB88-vdW on them."], "caution": "Some of these results are doubtful; see the notes after them.", "values": {"volume_Å3_per_atom": 10.22, "density_g_per_cm3": 5.03, "formation_energy_eV_per_atom": -0.515, "band_gap_eV": 0.0, "magnetic_order": "ferromagnetic", "net_spin_moment_μB_per_formula_unit": 6.84, "largest_atomic_spin_moment_μB": 6.68}, "structure": {"cell": {"a": 4.151}, "sites": [["Eu", "1a", 0, 0, 0], ["B", "6f", 0.2006, 0.5, 0.5]], "relaxed_in": "optB88-vdW", "starting_structure": "a measured one from the Crystallography Open Database", "before_relaxation": {"space_group": "Pm-3m", "cell": {"a": 4.19}, "sites": [["Eu", "1a", 0, 0, 0], ["B", "6f", 0.2043, 0.5, 0.5]]}}, "measured": ["Measured at an unlisted temperature: a = 4.190 Å (Tarascon et al., Solid State Communications, 1981; COD 1008905). The relaxed volume is 2.8% smaller. In the measured cell, the relaxed fractional coordinates put every atom within 0.02 Å of its measured place."], "notes_on_the_results": {"notes": ["Relaxed EuB₆: space group Pm-3m, 7 atoms in the primitive cell, 10.22 Å³ per atom, 5.03 g/cm³", "Neighbours: Eu has 24 B at 3.05 Å. B has 5 B (1 at 1.67 and 4 at 1.76 Å) and 4 Eu at 3.05 Å.", "Formation energy: −0.515 eV per atom, from bcc Eu (space group Im-3m, antiferromagnetic in optB88-vdW) and α-rhombohedral B (space group R-3m).", "Magnetism: undecided, since the lowest states are too close to rank with confidence. One has opposed spins and no net moment, and the results here are for another, which is ferromagnetic, with a net moment of 6.84 μB per formula unit (μ₀M = 1.115 T). The moments within atomic spheres, whose radii are about 0.4 of each atom's shortest bond and so grow with it, are Eu 6.68 μB.", "This is the lowest state found from four collinear starts. On the structure relaxed from parallel spins, rougher runs with fewer k-points give the states these energies in meV per Eu, by the share of Eu–Eu pairs that are opposed: 2/3 at 4.15 Å, −0.3; parallel, 0; 1/3 at 4.15 Å, +2.3; all at 4.15 Å, +7.3. With the full k-points, and relaxed only where that promised a gain, the best other state lies 0.4 meV per Eu higher.", "Band gap (optB88-vdW): none, so it is a metal. The density of states at the Fermi level, averaged over about 0.1 eV, is 0.32 per eV per atom. Its spin polarisation is 85%, in favour of the majority spin."]}, "run_times": {"this_calculation": ["VASP, optB88-vdW single point, 9 runs (spin-polarised): from 21 s (7 atoms, 54 k-points, light settings) to 3.0 min (14 atoms, 432 k-points) on 16 vCPUs, summing to 9.7 min.", "The learned potential PET-OMat, finite-difference Hessian to precondition DFT's relaxation (7 atoms): 12 s on 4 vCPUs (AMD EPYC).", "VASP, optB88-vdW relaxation (7 atoms, 256 k-points, spin-polarised, 3 steps): 76 s on 16 vCPUs (AMD EPYC).", "VASP, optB88-vdW single point with band energies (7 atoms, 864 k-points, bands at 78 k-points, spin-polarised): 55 s on 16 vCPUs (AMD EPYC).", "Together these used 3.2 vCPU-hours."]}}